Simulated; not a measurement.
{"formula": "K3NaSe2", "space_group": "Ibam", "property": "band gap", "method": {"name": "HSE06, without phonons or spin–orbit coupling, but for the values that name the coupling", "program": "dft", "known_error": "In our tests on 150 semiconductors to which it gave 1 to 4 eV, HSE06 missed the measured gap by 0.3 eV on average, and was up to about 1 eV too narrow in ionic ones."}, "notes": ["In our tests on 16 gaps under 4 eV, HSE06 with the coupling was 0.2 eV narrower than measured on average, and it can be 1 eV narrower in an ionic crystal."], "structure": {"cell": {"a": 7.306, "b": 15.67, "c": 6.704}, "sites": [["K", "4a", 0, 0, 0.25], ["K", "8j", 0.2092, 0.318, 0], ["Na", "4b", 0.5, 0, 0.25], ["Se", "8j", 0.2215, 0.6145, 0]], "relaxed_in": "r²SCAN+rVV10", "starting_structure": "a calculated one from the Alexandria database"}, "values": {"band_gap_eV": 2.96, "gap_type": "direct", "valence_top_at": "Γ", "conduction_bottom_at": "Γ", "least_direct_gap_eV": 2.96, "band_gap_with_spin_orbit_eV": 2.88}, "ground_state": {"method": "r²SCAN+rVV10", "program": "dft", "energy_above_hull_meV_per_atom": 41, "band_gap_eV": 2.52, "magnetic_order": "none"}, "notes_on_the_results": {"notes": ["The gap with spin–orbit coupling is HSE06's, less the 0.08 eV that the coupling takes from the gap in r²SCAN on this structure."]}, "run_times": {"this_property": ["HSE06 single point with band energies (12 atoms, 32 k-points, bands at 4 k-points): 29 s on 16 vCPUs (Intel Xeon 6975P-C).", "r²SCAN single point, 2 runs (12 atoms): 9 s (32 k-points) and 17 s (120 k-points) on 4 vCPUs (Intel Xeon 6975P-C).", "r²SCAN single point with band energies, 2 runs (12 atoms, 32 k-points): 15 s (bands at 4 k-points) and 18 s (bands at 60 k-points) on 4 vCPUs (Intel Xeon).", "r²SCAN+SOC single point with band energies (12 atoms, 32 k-points, with a search for the band edges over many further k-points): 16 s on 16 vCPUs (Intel Xeon).", "Together these used 16 vCPU-minutes.", "Of these, the runs added for a study of the band edges with spin–orbit coupling (methods run: r²SCAN, r²SCAN+SOC) used 8.2 vCPU-minutes.", "A calculation may also rest on runs that weren't added for it."]}}